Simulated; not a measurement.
{"fragment": "Mo(N(CH3)2)4", "formula": "MoC8H24N4", "covered_by": "CH3*, 9 in the cell, or 5.4 a nm²", "face": "Mo(321)", "about": "Part of a network of reactions for the thermal atomic layer deposition of Mo on itself. The slab was cut from the crystal at rev-vdW-DF2's lattice (a = 3.149 Å), and is 8.2 Å thick, with its lowest 45% of atoms held. It has narrow (110) terraces, between close-packed steps. In rev-vdW-DF2's tests of this slab with Cl, CO and an adatom, a finer k-mesh than the energies' moved an energy of adsorption by up to 0.02 eV (0.9%), a wider cell (where the site was the same) by 0.010 eV (0.5%), and more held layers by 0.007 eV (0.4%), where the percentages are of those energies' mean size.", "method": "Plane-wave PAW DFT in our DFT code. rev-vdW-DF2 made the structures and vibrations, from starts that learned potentials proposed, and r²SCAN+rVV10, optB88-vdW and RPBE are single points on those structures. optB88-vdW is close kin to rev-vdW-DF2, so their agreement shows little. RPBE has no dispersion, so it binds large fragments too weakly, to the slab and to each other. A star marks what is adsorbed. Energies are electronic, with no zero-point energy unless they say so. PET-MAD ran with D3 dispersion. The slab is Mo99, with its lowest 45 atoms held, in a cell of 1.67 nm² by 27.5 Å, with a dipole correction. Its k-mesh is 2×2 shifted for structures and 2×2 shifted for energies, which are extrapolated from a Gaussian smearing of 0.2 eV. Each energy had a search for lower electronic states. rev-vdW-DF2's also tested for a magnet, and the other methods have spin only where it found one. In a bond or a structure the slab's atoms are marked (s) and the layer's (l), and z is from the slab's highest atom under the layer alone. Atoms count as bonded within 1.22 times the sum of their covalent radii plus 0.1 Å, and hollows of different stacking aren't told apart. Wavenumbers are with the slab held still, so by the reduced mass the stretch of a bond to one of its atoms is too low, by up to about half where that atom is much the lighter. The layer is held still too, so the stretch of a heavy atom's bond to one of its light atoms can be several times too low. The layer's copies are spectators, and whatever the equation names is added to them. Every structure has that same count, which stay whole on the slab but are arranged anew, and its energy is taken against the layer alone, as its own search arranged it, which needn't be the lowest way. What is added can squeeze the spectators into the rest of a small cell, which can cost more than on a wide face at this coverage. Only a metal atom that is added, bare or in a complex, may bond to spectators, and not if one of its ligands is their like. Any other bond to one counts as another species, and so as another step. Whether such a layer would form, or last at a process's temperature, isn't tested here.", "the_layer_alone_in_rev-vdW-DF2": {"copies_by_their_bonds": {"C to 2 Mo": 5, "C to 3 Mo": 3, "C to 3 Mo; H to 1 Mo": 1}}, "known_errors": ["Against 9 binding energies of H, O and small molecules on Ru, Rh and Ir, derived from measurements, the mean absolute error was 0.33 eV (29% of the mean size) in rev-vdW-DF2, 0.49 (43%) in r²SCAN+rVV10, 0.33 (29%) in optB88-vdW and 0.29 (25%) in RPBE. In rev-vdW-DF2, all of them were too strong. RPBE's error is mostly that of NH₃ and two alkanes, which it binds too weakly or not at all. In rev-vdW-DF2, 7 differences between them of over 0.2 eV (0.61 on average) were 25% off, and 100% had the right sign. So rev-vdW-DF2 missed our pass mark (0.2 eV and 25%, with differences under 50% off and 85% right in sign). Trends between faces are barely tested. No measured case had a halogen, a precursor or a large ligand, or was on Mo or a compound.", "In all 26 whole reactions that were checked against tabulated enthalpies (of metal halides, carbonyls and RuO₄), all four methods put the way from the gaseous precursor to the film too far uphill, by a mean 1.6 to 1.9 eV a molecule (47% to 57% of the mean size). Their spread doesn't show this error, and how it's shared among the steps is unknown.", "That check is of clean faces. Among spectators only two values were checked, water's binding among O on Ru and CO's barrier to burning among O on Rh (with 0.44 of a layer, against the measured 0.5), and the mean absolute error was 0.18 eV (20% of the mean size) in rev-vdW-DF2, 0.33 (37%) in r²SCAN+rVV10, 0.18 (21%) in optB88-vdW and 0.27 (30%) in RPBE. These are too few for a pass.", "A lower arrangement may exist. A fragment that is no step's reactant has seldom had such a start.", "Of 161 random states and tops on covered faces, a search twice as long from another seed found one lower by over 0.1 eV for 29 (18%), by 1.12 eV at most, and only a higher one for 25. It found one for 1 of the 2 that had none.", "In 14 random cases with no spin in the narrower cells, VASP's r²SCAN+rVV10 gave the saddles' heights over their two ends within 0.008 eV of this program's on average (1.0% of their mean size), and 0.04 eV at worst."], "search": "The learned potential PET-MAD relaxed 56 starts, and then 32 changes to the lowest. The starts brought the free molecule down onto the layer or into a hole in it, or took its poses from the clean face, so a lower form may lie behind a barrier. One more had DFT's state on the clean face, held while the spectators settled. Another learned potential relaxed the lowest again. DFT relaxed 6 of the proposed structures. The given state is from one that was taken from the path of a step.", "reaction": "Mo(N(CH3)2)4(g) → Mo(N(CH3)2)4*", "its_energy_eV": {"covered": {"rev-vdW-DF2": -2.22, "r²SCAN+rVV10": -2.56, "optB88-vdW": -2.23, "RPBE": 2.21, "range": "4.77 eV, 207% of their mean size (0.34 eV without RPBE)", "signs": "differ, but only by RPBE's"}, "clean": {"rev-vdW-DF2": -4.31, "r²SCAN+rVV10": -4.8, "optB88-vdW": -4.26, "RPBE": -0.95}}, "rise_from_the_clean_face_eV": {"rev-vdW-DF2": 2.09, "r²SCAN+rVV10": 2.24, "optB88-vdW": 2.03, "RPBE": 3.15, "range": "1.12 eV, 47% of their mean size (0.21 eV without RPBE)", "signs": "agree"}, "entrance": "PET-MAD pressed the molecule through the layer onto the slab and lifted it off in several ways, and DFT relaxed only the highest point of the lowest one or two, with the height of its centre held and springs that keep its bonds from stretching far, which can raise it. A point whose layer then moved by over 0.8 Å is passed over, so the easiest way in may be lower. It lay 4.4 Å from the slab, and at 0.01 eV against the free molecule in rev-vdW-DF2. So no clear barrier over the gas was seen, but the potential may hide one further in. The layer moved by up to 0.3 Å in that relaxation, so a point further in may lie higher.", "in_rev-vdW-DF2": {"bonded": "Mo to 4 Mo; N to 1 Mo (×3)", "bonded_on_the_clean_face": "Mo to 4 Mo; N to 1 Mo (×3); C to 1 Mo (×2)", "bonds_to_the_slab_Å": {"Mo1–Mo(s)": [2.48, 2.89, 2.94, 3.1], "N6–Mo(s)": [2.16], "N15–Mo(s)": [2.24], "N24–Mo(s)": [2.17]}, "own_bonds_Å": {"Mo1–N6": 2.25, "C2–N6": 1.47, "N6–C7": 1.48, "Mo1–N15": 2.22, "C11–N15": 1.46, "N15–C16": 1.48, "Mo1–N24": 2.21, "C20–N24": 1.47, "N24–C25": 1.47, "Mo1–N33": 2.09, "C29–N33": 1.45, "N33–C34": 1.45}, "bader_charge_e": -0.77, "bader_charges_e": {"Mo1": 1.19, "C2": 0.3, "N6": -1.08, "C7": 0.3, "C11": 0.29, "N15": -1.09, "C16": 0.3, "C20": 0.31, "N24": -1.06, "C25": 0.31, "C29": 0.33, "N33": -1.04, "C34": 0.35}, "work_function_eV": {"the_layer_alone": 3.74, "with_it": 3.43}, "wavenumbers_cm-1": "61 77 89 110 117 135 144 160 165 182 191 209 211 221 232 241 249 254 257 267 276 290 291 302 314 326 334 362 366 375 377 392 426 434 450 504 513 533 545 894 906 911 918 991 1001 1004 1032 1043 1055 1058 1062 1083 1091 1096 1102 1107 1112 1119 1131 1183 1184 1185 1202 1348 1362 1370 1372 1379 1388 1391 1395 1402 1407 1408 1415 1417 1423 1431 1434 1438 1439 1443 1449 1455 1460 1464 1466 2653 2815 2822 2842 2856 2884 2888 2902 2917 2932 2937 2942 2948 2954 2960 2971 2972 2986 3000 3005 3021 3057 3059 3116", "to_the_nearest_spectators_Å": ["H26–H(l) 1.88", "H5–H(l) 1.91", "H19–H(l) 1.95"], "structure_Å": "Mo1 0.00 0.00 1.80; C2 -2.01 -1.91 2.61; H3 -1.76 -1.89 3.68; H4 -1.22 -2.44 2.05; H5 -2.95 -2.48 2.49; N6 -2.16 -0.54 2.10; C7 -3.16 0.09 3.00; H8 -2.72 0.33 3.98; H9 -3.99 -0.61 3.17; H10 -3.59 1.00 2.57; C11 2.58 -1.68 1.91; H12 1.83 -2.39 1.54; H13 3.54 -1.94 1.39; H14 2.75 -1.82 2.99; N15 2.19 -0.31 1.59; C16 2.98 0.56 2.49; H17 3.03 1.59 2.08; H18 2.52 0.59 3.49; H19 4.01 0.20 2.59; C20 0.49 2.86 3.02; H21 0.19 2.79 4.08; H22 1.50 2.47 2.94; H23 0.49 3.93 2.77; N24 -0.45 2.14 2.14; C25 -1.77 2.70 2.43; H26 -1.71 3.80 2.41; H27 -2.14 2.42 3.43; H28 -2.49 2.41 1.65; C29 0.66 -1.55 4.37; H30 0.80 -2.30 3.58; H31 1.64 -1.44 4.90; H32 -0.04 -1.99 5.10; N33 0.17 -0.28 3.86; C34 -0.33 0.49 4.98; H35 -0.91 1.36 4.66; H36 -0.98 -0.12 5.63; H37 0.49 0.86 5.63; Mo(s) -0.37 -1.27 -0.83; Mo(s) 1.96 0.06 -0.61; Mo(s) -2.29 0.07 0.04; Mo(s) 0.10 1.79 0.08; H(l) -1.44 5.18 1.17; H(l) -2.82 -3.69 1.02; H(l) 4.87 0.64 0.91"}, "doubts": ["Some of these results are doubtful; see the notes after them."], "notes_on_the_results": {"doubts": ["In rev-vdW-DF2 1 of 4 starts of Mo(N(CH3)2)4* on the clean face didn't stay as they were. The lowest of those became Mo(N(CH3)2)2* + 2 N(CH3)2*, 1.67 eV below the given state, which may be short-lived."]}, "run_times": ["a search for a fragment's layers with the learned potential PET-MAD (207 atoms): 4,960 s on 16 vCPUs (AMD EPYC).", "anneals by molecular dynamics, and relaxations with a learned potential, and not DFT (135 atoms): 32 s on one shared H100.", "relaxations with a learned potential, and not DFT, 2 runs (135 to 172 atoms): 1 to 2 s each on one shared H100.", "rev-vdW-DF2 relaxation of a slab in our DFT code, 11 runs (135 to 172 atoms): 162 to 858 s each on 16 vCPUs (AMD EPYC, Intel Xeon).", "rev-vdW-DF2 single point on a slab in our DFT code, with a search for lower electronic states, 7 runs (135 to 172 atoms): 81 to 2,528 s each on 16 vCPUs (AMD EPYC, Intel Xeon).", "a search for a fragment's poses with the learned potential PET-MAD (136 atoms): 3,778 s on 16 vCPUs (Intel Xeon).", "a search for a fragment's poses among spectators with the learned potential PET-MAD (172 atoms): 1,932 s on 16 vCPUs (AMD EPYC).", "a search for spectators' places around a held fragment with the learned potential PET-MAD (172 atoms): 575 s on 16 vCPUs (Intel Xeon).", "r²SCAN+rVV10 single point on a slab in our DFT code, with a search for lower electronic states, 3 runs (135 to 172 atoms): 344 to 540 s each on 16 vCPUs (AMD EPYC, Intel Xeon).", "optB88-vdW single point on a slab in our DFT code, with a search for lower electronic states, 4 runs (135 to 172 atoms): 90 to 2,292 s each on 16 vCPUs (AMD EPYC, Intel Xeon).", "RPBE single point on a slab in our DFT code, with a search for lower electronic states, 4 runs (135 to 172 atoms): 69 to 1,428 s each on 16 vCPUs (AMD EPYC, Intel Xeon).", "rev-vdW-DF2 force constants of an adsorbate by finite differences in our DFT code, 7 runs (172 atoms): 1,104 to 4,624 s each on 16 vCPUs (AMD EPYC, Intel Xeon).", "rev-vdW-DF2 relaxation with a molecule's height held in our DFT code, with the learned potential PET-MAD choosing the steps, 2 runs (172 atoms): 1,450 to 1,742 s each on 16 vCPUs (Intel Xeon).", "a single point in our DFT code, with no result as it passed its time limit: 10,804 s on 16 vCPUs (Intel Xeon).", "r²SCAN+rVV10 single point on a slab in our DFT code, with a search for lower electronic states (172 atoms): 5,685 s on 32 vCPUs (AMD EPYC)."]}